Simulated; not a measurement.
{"formula": "PtSn4", "space_group": "Ccce", "property": "Bader charges", "method": {"name": "r²SCAN, with Bader's analysis of the density", "program": "our DFT code", "known_error": "In our tests on over 100 crystals, our DFT code's and VASP's mean charges of an element differed by 0.01 e in the median, and by about 0.3 e at most, in perchlorates, where our DFT code's match a calculation with all the electrons."}, "notes": ["A Bader charge is not an oxidation state: in a salt it's usually smaller, and in an alloy it also counts how the atoms share the space.", "Our own script averages the atoms' charges, and gives any maximum of the density on a bond between two like atoms of a non-metal or metalloid to those atoms.", "Electrons between the atoms, as in an electride, count as an atom's unless the density has a maximum there.", "The values leave out spin–orbit coupling.", "The remaining notes are on the crystal's structure and ground state.", "r²SCAN puts grey tin, the reference for Sn, about 0.1 eV per atom too far below white tin, the metal (against the real difference in Mehl et al., arXiv:2010.07168). So a metal's formation energy can be about 0.1 eV too high for each Sn atom, as our fit to measured intermetallics also finds, with a wide scatter. That changes its energy above the hull only where elemental Sn is a competing phase."], "values": {"mean_charges_e": {"Pt": -1.28, "Sn": 0.32}, "mean_basin_volumes_Å3": {"Pt": 23.8, "Sn": 24.0}}, "structure": {"origin_choice": 2, "cell": {"a": 6.465, "b": 11.516, "c": 6.433}, "sites": [["Pt", "4a", 0, 0.25, 0.25], ["Sn", "16i", 0.1679, 0.1241, 0.5848]], "relaxed_in": "r²SCAN", "starting_structure": "a measured one from the Crystallography Open Database"}, "ground_state": {"method": "r²SCAN", "program": "our DFT code", "energy_above_hull_meV_per_atom": 43, "magnetic_order": "none"}, "run_times": {"this_property": ["Our DFT code, r²SCAN single point with Bader charges (10 atoms, 448 k-points): 41 s on 4 vCPUs (AMD EPYC)."]}}